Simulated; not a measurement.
{"material": "Tl(0001) on NiSi(210) (MnP structure)", "family": "metal films on silicides and a germanide", "design": {"metal": "Tl(0001)", "substrate": "NiSi(210)"}, "interface": "Tl(0001) on NiSi(210) (MnP structure)", "metal_structure": "hcp", "model": "A clean film on a clean face, at 0 K. It is strained to a common cell with at least six of its atoms to a layer, and never to a smaller one or a multiple of that, even where the two lattices match, so it usually meets the face at many different sites. The work of adhesion is the work to part them, or twice the metal's surface energy if that is less. The contact angle follows from it by the Young–Dupré equation.", "method": "r²SCAN+rVV10 with PAW at 450 eV, in the DFT code. The learned potential PET-MAD searched for the face's reconstruction and the film's placing, and DFT relaxed the lowest that it found, with the ceramic's lower half held and the film's outer layers rigid. There is no dipole correction. Each material's crystal and surface energy, and an insulator's band edges, were calculated once beforehand, and aren't among this design's timed runs.", "check_against_measurements": {"summary": "No measurement of wetting was found for these crystals, so the values are unchecked. On insulating oxides and halides, the same method's changes were 0.73 J/m² off, against 0.84 for predicting none.", "properties": {}}, "warnings": ["To fit the cell, the film is strained by over 7% in one direction, far more than a thick film would hold. The work to part is that strained film's, while the metal's surface energy, which sets the contact angle and caps the work of adhesion, is the unstrained one."], "work_of_adhesion_J_per_m2": 0.94, "work_to_part_J_per_m2": 1.56, "work_to_part_before_sides_relax_J_per_m2": 1.81, "work_to_part_by_PET_MAD_J_per_m2": 1.23, "given_back_as_sides_relax_J_per_m2": {"film": 0.19, "ceramic": 0.06}, "contact_angle_degrees": 0, "metal_surface_energy_J_per_m2": 0.47, "ceramic_surface_energy_mean_of_both_faces_J_per_m2": 2.23, "first_layer_above_highest_ceramic_atom_angstrom": 1.98, "first_layer_to_nearest_ceramic_atom": {"Tl–Si": {"least_angstrom": 2.82, "mean_angstrom": 3.03, "film_atoms": 9, "film_atoms_near_the_least": 6, "near_means_within_angstrom": 0.35}, "Tl–Ni": {"least_angstrom": 2.64, "mean_angstrom": 2.95, "film_atoms": 9, "film_atoms_near_the_least": 7, "near_means_within_angstrom": 0.35}}, "in_the_top_angstrom_of_a_cell_of_the_bare_face": "2 Si and 2 Ni", "area_angstrom2": 93.3, "film_principal_strains": [0.0603, -0.073], "angle_as_laid_between_film_shortest_in_plane_bond_and_face_shortest_repeat_degrees": 0.0, "k_mesh": [3, 3, 1], "crystals": ["NiSi is indexed in Pnma, with a = 5.106 Å, b = 3.337 Å, c = 5.549 Å, as DFT relaxed it. It started from the Crystallography Open Database's entry 2300558, which PET-MAD relaxed first."], "structure_relaxed_by_PET_MAD": {"cell_angstrom": [[-8.403, 5.549, 0.0], [-8.403, -5.549, 0.0], [0.0, 0.0, 31.312]], "elements": ["Si", "Si", "Si", "Si", "Ni", "Ni", "Ni", "Ni", "Ni", "Ni", "Ni", "Ni", "Si", "Si", "Si", "Si", "Si", "Si", "Si", "Si", "Ni", "Ni", "Ni", "Ni", "Ni", "Ni", "Ni", "Ni", "Si", "Si", "Si", "Si", "Si", "Si", "Si", "Si", "Ni", "Ni", "Ni", "Ni", "Ni", "Ni", "Ni", "Ni", "Si", "Si", "Si", "Si", "Si", "Si", "Si", "Si", "Ni", "Ni", "Ni", "Ni", "Ni", "Ni", "Ni", "Ni", "Si", "Si", "Si", "Si", "Si", "Si", "Si", "Si", "Ni", "Ni", "Ni", "Ni", "Ni", "Ni", "Ni", "Ni", "Si", "Si", "Si", "Si", "Tl", "Tl", "Tl", "Tl", "Tl", "Tl", "Tl", "Tl", "Tl", "Tl", "Tl", "Tl", "Tl", "Tl", "Tl", "Tl", "Tl", "Tl", "Tl", "Tl", "Tl", "Tl", "Tl", "Tl", "Tl", "Tl", "Tl", "Tl", "Tl", "Tl", "Tl", "Tl", "Tl", "Tl", "Tl", "Tl"], "positions_angstrom": [[-11.058, -3.52, 5.5], [-11.058, 2.029, 5.5], [-6.857, 0.744, 5.5], [-15.26, 0.744, 5.5], [-4.656, 1.026, 5.808], [-13.059, 1.026, 5.808], [-8.858, -3.802, 5.809], [-8.858, 1.747, 5.809], [-14.329, -0.919, 6.818], [-5.926, -0.919, 6.818], [-10.128, -1.857, 6.818], [-10.128, 3.692, 6.818], [-7.805, 3.372, 6.86], [-7.805, -2.176, 6.86], [-12.006, -0.599, 6.86], [-3.604, -0.599, 6.86], [-5.48, 2.402, 7.312], [-5.48, -3.147, 7.312], [-1.278, 0.37, 7.312], [-9.682, 0.37, 7.312], [-7.364, 1.062, 7.772], [-7.364, -4.486, 7.772], [-3.162, 1.711, 7.771], [-11.566, 1.711, 7.771], [-8.595, -1.046, 8.78], [-8.595, 4.503, 8.78], [-12.796, -1.729, 8.78], [-4.393, -1.729, 8.78], [-10.498, -2.312, 9.03], [-10.498, 3.237, 9.03], [-14.699, -0.464, 9.03], [-6.296, -0.464, 9.03], [-8.058, 2.309, 9.457], [-8.058, -3.239, 9.457], [-3.857, 0.465, 9.457], [-12.26, 0.465, 9.457], [-9.962, -4.504, 9.715], [-9.962, 1.045, 9.715], [-5.76, 1.729, 9.715], [-14.164, 1.729, 9.715], [-11.243, -1.049, 10.839], [-2.828, -1.05, 10.832], [-7.04, 3.821, 10.835], [-7.037, -1.726, 10.84], [-13.114, -2.359, 11.05], [-4.71, -2.348, 11.045], [-8.912, -0.425, 11.045], [-8.908, 5.136, 11.055], [-10.661, -3.239, 11.483], [-10.662, 2.309, 11.489], [-6.457, 0.467, 11.499], [-14.864, 0.464, 11.492], [-4.149, 1.022, 11.742], [-12.564, 1.03, 11.746], [-8.361, -3.804, 11.757], [-8.366, 1.733, 11.746], [-13.784, -1.072, 12.758], [-5.372, -1.058, 12.765], [-9.575, -1.717, 12.753], [-9.573, 3.837, 12.754], [-7.309, 3.184, 13.191], [-7.314, -2.346, 13.226], [-11.528, -0.426, 13.224], [-3.103, -0.436, 13.207], [-4.96, 2.205, 13.55], [-13.339, 2.261, 13.539], [-9.14, -5.002, 13.597], [-9.175, 0.521, 13.548], [-6.853, 0.979, 13.754], [-15.229, 0.992, 13.732], [-11.037, -3.76, 13.732], [-11.04, 1.796, 13.722], [-8.147, 4.519, 14.812], [-8.17, -1.002, 14.85], [-12.388, -1.799, 14.839], [-3.95, -1.768, 14.863], [-10.17, -2.046, 14.953], [-10.11, 3.436, 14.983], [-14.335, -0.67, 14.981], [-5.942, -0.684, 14.989], [-14.069, 4.917, 17.798], [-11.254, 6.325, 16.342], [-16.998, 3.013, 17.326], [-11.35, 2.825, 17.525], [-8.291, 4.939, 17.407], [-14.227, 1.822, 16.422], [-17.143, 6.605, 16.58], [-14.283, 8.032, 16.663], [-20.204, 4.988, 17.17], [-16.704, 4.704, 20.204], [-13.88, 6.679, 20.408], [-19.523, 2.811, 19.869], [-13.897, 2.733, 20.282], [-11.104, 4.742, 20.23], [-16.734, 1.016, 20.276], [-19.523, 6.422, 20.248], [-16.758, 8.284, 20.041], [-22.394, 4.673, 20.022], [-14.128, 4.679, 23.054], [-11.328, 6.529, 23.054], [-16.93, 2.829, 23.054], [-11.328, 2.829, 23.054], [-8.526, 4.679, 23.054], [-14.128, 0.98, 23.054], [-16.93, 6.529, 23.054], [-14.128, 8.378, 23.054], [-19.73, 4.679, 23.054], [-15.996, 4.679, 25.812], [-13.195, 6.529, 25.812], [-18.797, 2.829, 25.812], [-13.195, 2.829, 25.812], [-10.394, 4.679, 25.812], [-15.996, 0.98, 25.812], [-18.797, 6.529, 25.812], [-15.996, 8.378, 25.812], [-21.598, 4.679, 25.812]]}, "structure_relaxed_by_DFT": {"cell_angstrom": [[-8.403, 5.549, 0.0], [-8.403, -5.549, 0.0], [0.0, 0.0, 31.312]], "elements": ["Si", "Si", "Si", "Si", "Ni", "Ni", "Ni", "Ni", "Ni", "Ni", "Ni", "Ni", "Si", "Si", "Si", "Si", "Si", "Si", "Si", "Si", "Ni", "Ni", "Ni", "Ni", "Ni", "Ni", "Ni", "Ni", "Si", "Si", "Si", "Si", "Si", "Si", "Si", "Si", "Ni", "Ni", "Ni", "Ni", "Ni", "Ni", "Ni", "Ni", "Si", "Si", "Si", "Si", "Si", "Si", "Si", "Si", "Ni", "Ni", "Ni", "Ni", "Ni", "Ni", "Ni", "Ni", "Si", "Si", "Si", "Si", "Si", "Si", "Si", "Si", "Ni", "Ni", "Ni", "Ni", "Ni", "Ni", "Ni", "Ni", "Si", "Si", "Si", "Si", "Tl", "Tl", "Tl", "Tl", "Tl", "Tl", "Tl", "Tl", "Tl", "Tl", "Tl", "Tl", "Tl", "Tl", "Tl", "Tl", "Tl", "Tl", "Tl", "Tl", "Tl", "Tl", "Tl", "Tl", "Tl", "Tl", "Tl", "Tl", "Tl", "Tl", "Tl", "Tl", "Tl", "Tl", "Tl", "Tl"], "positions_angstrom": [[-11.058, -3.52, 5.5], [-11.058, 2.029, 5.5], [-6.857, 0.744, 5.5], [-15.26, 0.744, 5.5], [-4.656, 1.026, 5.808], [-13.059, 1.026, 5.808], [-8.858, -3.802, 5.809], [-8.858, 1.747, 5.809], [-14.329, -0.919, 6.818], [-5.926, -0.919, 6.818], [-10.128, -1.857, 6.818], [-10.128, 3.692, 6.818], [-7.805, 3.372, 6.86], [-7.805, -2.176, 6.86], [-12.006, -0.599, 6.86], [-3.604, -0.599, 6.86], [-5.48, 2.402, 7.312], [-5.48, -3.147, 7.312], [-1.278, 0.37, 7.312], [-9.682, 0.37, 7.312], [-7.364, 1.062, 7.772], [-7.364, -4.486, 7.772], [-3.162, 1.711, 7.771], [-11.566, 1.711, 7.771], [-8.595, -1.046, 8.78], [-8.595, 4.503, 8.78], [-12.796, -1.729, 8.78], [-4.393, -1.729, 8.78], [-10.498, -2.312, 9.03], [-10.498, 3.237, 9.03], [-14.699, -0.464, 9.03], [-6.296, -0.464, 9.03], [-8.058, 2.309, 9.457], [-8.058, -3.239, 9.457], [-3.857, 0.465, 9.457], [-12.26, 0.465, 9.457], [-9.962, -4.504, 9.715], [-9.962, 1.045, 9.715], [-5.76, 1.729, 9.715], [-14.164, 1.729, 9.715], [-11.224, -1.04, 10.831], [-2.821, -1.041, 10.831], [-7.023, 3.811, 10.832], [-7.023, -1.734, 10.836], [-13.093, -2.362, 11.035], [-4.692, -2.361, 11.028], [-8.892, -0.416, 11.032], [-8.892, 5.14, 11.043], [-10.641, -3.224, 11.481], [-10.638, 2.325, 11.483], [-6.441, 0.452, 11.492], [-14.845, 0.448, 11.48], [-4.129, 1.026, 11.726], [-12.539, 1.025, 11.727], [-8.339, -3.806, 11.742], [-8.341, 1.737, 11.74], [-13.759, -1.079, 12.744], [-5.332, -1.064, 12.742], [-9.539, -1.714, 12.74], [-9.548, 3.846, 12.743], [-7.263, 3.164, 13.187], [-7.262, -2.365, 13.201], [-11.472, -0.412, 13.196], [-3.047, -0.406, 13.193], [-4.902, 2.231, 13.542], [-13.291, 2.262, 13.53], [-9.102, -5.012, 13.604], [-9.121, 0.51, 13.563], [-6.787, 0.964, 13.729], [-15.182, 0.98, 13.688], [-10.981, -3.743, 13.71], [-10.984, 1.8, 13.686], [-8.091, 4.494, 14.769], [-8.101, -1.031, 14.805], [-12.338, -1.746, 14.78], [-3.869, -1.761, 14.785], [-10.125, -2.054, 14.964], [-10.023, 3.369, 15.007], [-14.287, -0.639, 14.995], [-5.867, -0.692, 14.986], [-14.135, 4.908, 17.805], [-11.169, 6.218, 16.321], [-17.058, 3.037, 17.373], [-11.434, 2.815, 17.466], [-8.183, 4.903, 17.375], [-14.308, 1.896, 16.339], [-17.249, 6.504, 16.633], [-14.339, 7.905, 16.444], [-20.329, 4.942, 17.164], [-16.531, 4.76, 20.157], [-13.8, 6.842, 20.253], [-19.424, 2.846, 19.8], [-13.77, 2.668, 20.162], [-11.087, 4.813, 20.075], [-16.69, 1.065, 20.206], [-19.444, 6.37, 20.146], [-16.807, 8.278, 19.955], [-22.397, 4.714, 19.805], [-14.185, 4.714, 22.866], [-11.384, 6.563, 22.866], [-16.986, 2.864, 22.866], [-11.384, 2.864, 22.866], [-8.583, 4.714, 22.866], [-14.185, 1.014, 22.866], [-16.986, 6.563, 22.866], [-14.185, 8.413, 22.866], [-19.787, 4.714, 22.866], [-16.052, 4.714, 25.625], [-13.251, 6.563, 25.625], [-18.853, 2.864, 25.625], [-13.251, 2.864, 25.625], [-10.45, 4.714, 25.625], [-16.052, 1.014, 25.625], [-18.853, 6.563, 25.625], [-16.052, 8.413, 25.625], [-21.654, 4.714, 25.625]]}, "work_of_adhesion_is_capped": "The calculated work to part is larger than the metal's own work of cohesion, so the work of adhesion is the latter. The work to part is the interface's, and a margin of under about 0.1 J/m² doesn't settle which would break first.", "run_times": ["search of a film's placings with PET-MAD (116 atoms): 73 s on 16 vCPUs (AMD EPYC).", "r²SCAN+rVV10 relaxation of a slab, 5 runs (36 to 116 atoms): 54 to 325 s each on 16 vCPUs (AMD EPYC, Intel Xeon)."]}